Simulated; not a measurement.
{"formula": "TiGeO4", "space_group": "Cmmm", "property": "point defect", "of": {"defect": "Al on Ti's site"}, "method": {"name": "DD-RSH-CAM supercell at one k-point, with the atoms held where r²SCAN left them after a search in PBEsol, and corrected for its size", "program": "VASP 6.6.1, with our DFT code for the band gap and the permittivities, and pydefect 0.10.1 for the correction", "known_error": "Four deep acceptors' levels were 0.4 to 1.2 eV deeper than measured."}, "notes": ["Charges from +1 to −1 were calculated, in a supercell of 78 atoms whose images lie 9.5 Å apart. There, at one mean-value k-point, away from Γ, VASP relaxed nine defect structures with PBEsol, and then, with r²SCAN, the best at each charge that the defect held. A relaxation stops, often at its first step in the second functional, once it is predicted to gain under 4 meV more in the first or 8 meV in the second, and that gain is counted. One that runs out of steps may have up to 50 meV left. The size correction (after Kumagai and Oba) uses a static permittivity of 23 to 109 by axis.", "VASP then ran DD-RSH-CAM on three of the defect's structures and on the perfect cell, with the atoms held. Those are the states that were stable in r²SCAN or might become so, and the hybrid hasn't tested any other charge. The valence-band top is the perfect cell's highest level, moved by r²SCAN's step from its k-point to the true top, and the gap of 3.9 eV is DD-RSH-CAM's by our DFT code. DD-RSH-CAM's share of exact exchange falls from 100% at short range to 19% at long range, which is the inverse of the crystal's electronic permittivity, and is half way between at 0.3 Å. Where a band edge is made of d levels whose shell isn't full, DD-RSH-CAM's gap can be far too wide: by 1 to 3 eV in the monoxides from MnO to NiO (Liu et al., 2020, J. Phys.: Condens. Matter 32, 015502). In our tests it is 0.7 eV too wide in TiO₂, whose shell is empty, and in LiCoO₂, whose cobalt has no moment, it is 6.5 eV where HSE06 gives 4.2.", "Only the nearest neighbours are listed, so longer bonds may be left out.", "The remaining notes are on the crystal's structure and ground state.", "The gap in r²SCAN is typically 20 to 30% too narrow, by our tests."], "caution": "Some of these results are doubtful; see the notes after them.", "values": {"host_band_gap_eV": 3.89, "stable_charges": [0, -1], "further_charges_may_be_stable": true, "transition_levels": [{"charges": "0/-1", "above_valence_band_eV": 1.07, "below_conduction_band_eV": 2.82}]}, "structure": {"cell": {"a": 6.384, "b": 6.42, "c": 2.894}, "sites": [["Ti", "2a", 0, 0, 0], ["Ge", "2c", 0.5, 0, 0.5], ["O", "4h", 0.2002, 0, 0.5], ["O", "4i", 0, 0.3098, 0]], "relaxed_in": "r²SCAN", "starting_structure": "a calculated one, made by putting other elements into a structure from the Materials Project or the Crystallography Open Database and relaxing it with the learned potential PET-OMat"}, "ground_state": {"method": "r²SCAN", "program": "our DFT code", "energy_above_hull_meV_per_atom": 15, "magnetic_order": "none"}, "notes_on_the_results": {"notes": ["As the Fermi level rises through the gap, the defect's charge goes from 0 to −1. (0/−1) lies 1.07 eV above the valence-band top and 2.82 eV below the conduction-band bottom. No positive state was found to be stable in the gap (but no starting structure put a second hole into the first one's distortion).", "Counting from the valence-band top, the study from r²SCAN's energies, in HSE06's gap of 2.9 eV, has (0/−1) at 0.41 eV. That puts (0/−1) 2.49 eV below HSE06's conduction-band bottom. That study's energy at a charge of 0 isn't plain r²SCAN's, whose self-interaction tends to spread a carrier. The trapped hole's energy is taken from its orbital, as calculated in the same structure without that carrier.", "At a charge of −1, it has 6 O at 1.90 to 1.95 Å, where Ti had 6 O at 1.93 to 1.99 Å. At a charge of 0, with one unpaired electron and 78% of the atoms' spin on one O, it has 6 O at 1.86 to 2.03 Å, where Ti had 6 O at 1.93 to 1.99 Å.", "At a charge of +1, DD-RSH-CAM leaves a force of 1.3 eV/Å, net of any in the perfect cell, on an atom of a localised state that misses being stable by 0.03 eV, so that state might gain up to some tenths of an eV by relaxing. With self-interaction taken out, the study in r²SCAN traps a hole 0.41 eV from the valence-band top, at a charge of 0. Methods can differ by half an eV or more on such a carrier, even on one structure."]}, "run_times": {"this_property": ["Our DFT code, r²SCAN DFPT permittivity and Born charges with their ground state (6 atoms, 252 k-points, further k-points of its own for the field's response): 15 s on 4 vCPUs (AMD EPYC 9R45).", "Our DFT code, RPA@r²SCAN dielectric matrix at one q-point with its ground state (6 atoms, 8 k-points, 532 empty bands, 150 eV screening cutoff): 6 s on 4 vCPUs (AMD EPYC).", "Our DFT code, DD-RSH-CAM single point (6 atoms, 200 k-points): 18 s on 16 vCPUs (AMD EPYC).", "Our DFT code, DD-RSH-CAM's screened stand-in single point with band energies (6 atoms, 200 k-points, bands at 1 k-point): 29 s on 16 vCPUs (AMD EPYC).", "Our DFT code, r²SCAN single point (6 atoms, 144 k-points): 5 s on 4 vCPUs (Intel Xeon 6975P-C).", "Our DFT code, HSE06 single point with band energies (6 atoms, 200 k-points, bands at 1 k-point): 20 s on 16 vCPUs (Intel Xeon).", "Our DFT code, r²SCAN single point with band energies (6 atoms, 432 k-points, bands at 4 k-points): 5 s on 4 vCPUs (AMD EPYC 9R45).", "Our DFT code, r²SCAN DFPT Γ-point phonons, permittivity and Born charges with their ground state (6 atoms, 252 k-points, further k-points of its own for the field's response): 43 s on 4 vCPUs (Intel Xeon 6975P-C).", "Our DFT code, r²SCAN DFPT Γ-point phonons with their ground state (6 atoms, 1,000 k-points): 91 s on 4 vCPUs (Intel Xeon Platinum 8488C).", "pydefect, finite-size charge corrections, 17 runs: 2 to 4 s each on 4 vCPUs, summing to 45 s.", "Its runs, timed or not, include those on the perfect crystal, and the semilocal search for the defect's structures."]}}